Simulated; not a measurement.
{"formula": "VFe2Pt8", "space_group": "C2/m", "property": "magnetocrystalline anisotropy and orbital moments", "method": {"name": "r²SCAN with spin–orbit coupling, in the projected form, by second variation, summed by tetrahedra, without the spins' canting", "program": "dft", "known_error": "On 20 ferromagnetic metals in our tests, given their measured structures and orders, it had the measured easy direction for 16 and the anisotropy constant within a factor of two for 10, but another order can reverse its sign. r²SCAN has no unique form for spins that can tilt. On 60 random magnets with small cells, in the DFT code but with smearing, older PAW data and coarser k-meshes, the spin–orbit part in its multicollinear form, which we trust less, differed from the projected form's by a median of 21%, and had the other sign for 6."}, "notes": ["In the calculated order, spins are parallel out to 2.88 Å, and opposed in all of the Fe–V pairs at 3.85 Å and in none of the Fe–Fe pairs at 3.91 Å. The real crystal's pattern can be another.", "The anisotropy field is 2K/M, the magnetic hardness is √(K/μ₀M²), and the bound on the energy product is for a coercivity as large as that field.", "With so heavy an element, second variation can be a third off a self-consistent result.", "The anisotropy is for 0 K, and includes the dipolar energy. We haven't tested the orbital moments against measurements.", "An element's sites are numbered as they come in the structure.", "The remaining notes are on the crystal's structure and ground state.", "r²SCAN puts the magnetic metals Cr, Fe and Co too low in energy beside many of their compounds, so one that has been made can seem unstable, most of all where that element is among its competing phases.", "r²SCAN can give a metal moments that are too large, or that the real one lacks, and can choose the wrong order."], "structure": {"cell": {"a": 13.947, "b": 3.906, "c": 6.194, "beta": 106.77}, "sites": [["V", "2a", 0, 0, 0], ["Fe", "4i", 0.2767, 0, 0.356], ["Pt", "4i", 0.0996, 0, 0.4517], ["Pt", "4i", 0.1813, 0, 0.9162], ["Pt", "4i", 0.3617, 0, 0.8111], ["Pt", "4i", 0.4543, 0, 0.2717]], "relaxed_in": "r²SCAN", "starting_structure": "a calculated one from the Alexandria database"}, "values": {"anisotropy_constant_MJ_per_m3": 4.75, "anisotropy_energy_meV_per_magnetic_atom": 1.6, "easy_axis": "[0.49 0 1]", "hard_axis": "[−0.37 0 1]", "direction_is_clear_of_the_k_point_error": true, "anisotropy_field_T": 25, "magnetic_hardness_parameter": 5.11, "bound_on_the_energy_product_kJ_per_m3": 45, "spin_magnetisation_T": 0.48, "orbital_moments_μB": {"spins along [0.49 0 1]": {"V": 0.091, "Fe": 0.081, "Pt1": 0.062, "Pt2": 0.051, "Pt3": 0.045, "Pt4": 0.054}, "spins along b": {"V": 0.026, "Fe": 0.071, "Pt1": 0.067, "Pt2": 0.052, "Pt3": 0.051, "Pt4": 0.047}}}, "ground_state": {"method": "r²SCAN", "program": "dft", "energy_above_hull_meV_per_atom": 43, "magnetic_order": "ferrimagnetic"}, "notes_on_the_results": {"notes": ["Spin–orbit coupling is added to the collinear state by second variation. In r²SCAN the spin moments within atomic spheres are V −1.62, Fe 3.42, Pt1 0.29, Pt2 0.25, Pt3 0.23, Pt4 0.18 μB. The magnetic atoms are taken to be those of V and Fe.", "The easiest direction is [0.49 0 1]. Spins along b cost 1.60 meV per magnetic atom more, and along [−0.37 0 1], the hardest, 2.46. The barrier between the first two is K = 4.75 MJ/m³, to within about 0.59 from the k-points and how they are summed.", "In meV per magnetic atom, the energy along b less that along [0.49 0 1] is made of +1.25 from spin–orbit coupling in second variation with smearing, +0.40 from removing the smearing and −0.05 from the dipolar fields between the atoms (without a sample's shape). Half the change in each element's spin–orbit energy is V −0.09, Fe −0.07, Pt +1.07. That splits what two elements cause together equally between them, and would add up to the first part if second order were exact.", "Orbital moments are means over a site's atoms, projected on orthogonalised (Löwdin) atomic orbitals, in second variation, and positive where parallel to the atom's spin.", "The dipolar part is summed over the spin density of the run without spin–orbit coupling. It leaves out each atom's field on itself, taking an atom to be all the points that lie nearest to it.", "In its projected form, r²SCAN sees the spin density only along the direction that is being tested, so a tilt of the spins away from that direction has no exchange field. Symmetry lets the spins cant when they lie along some of these directions. The projected form leaves out the energy of that canting, which can exceed the whole anisotropy, and reverse its sign.", "The finest k-mesh has 7,290 points. The directions' energies are summed on it by tetrahedra, which have no smearing but converge more slowly with the k-mesh. The density, the spin and orbital moments and the elements' shares have a Gaussian smearing of 0.1 eV. The PAW data and the cutoff, of 627 eV, are the defaults of the DFT code."]}, "run_times": {"this_property": ["r²SCAN single point (11 atoms, 270 k-points, spin-polarised): 60 s on 8 vCPUs (Intel Xeon).", "NumPy and SciPy, dipolar sum over the spin density: 7 s on 8 vCPUs (Intel Xeon).", "r²SCAN single point with force-theorem magnetic anisotropy, continued from the converged state, 2 runs (11 atoms, 270 k-points, spin-polarised): 8.7 min (2,160-point k-mesh for the non-self-consistent bands) and 21 min (7,290-point k-mesh for the non-self-consistent bands) on 8 vCPUs (Intel Xeon).", "Together these used 4.2 vCPU-hours."]}}